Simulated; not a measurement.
{"formula": "GeTe", "space_group": "R3m", "property": "point defect", "of": {"defect": "Sc on Ge's site"}, "method": {"name": "DD-RSH-CAM supercell at one k-point, with the atoms relaxed from where r²SCAN+rVV10 left them after a search in PBEsol, and corrected for its size, with r²SCAN+rVV10's changes of energy in a larger supercell of 100 atoms", "program": "VASP 6.6.1, with our DFT code for the band gap and the permittivities, and pydefect 0.10.1 for the correction", "known_error": "Seventeen donors' levels were 0.19 eV from measured ones on average, but the six deeper than 0.1 eV were 0.4 off and the worst 1.7; those tests had no larger supercell and no relaxation in the hybrid. This method failed a later check on impurities in Ge, which was that check's only host with a gap under 1 eV. It missed 3 of 7 measured levels, and we allowed at most a fifth. With each missed one put at a band edge, it was off by 30% of the gap on average, and a guess of mid-gap by 38%. That leaves out 23 more, which it hadn't settled or hadn't been run for. This method failed a later check on 3d metals on a host atom's site, though it would have passed without the cases in Ge. It missed 4 of 13 measured levels, and we allowed at most a fifth. With each missed one put at a band edge, it was off by 27% of the gap on average, and a guess of mid-gap by 28%. That leaves out 32 more, which it hadn't settled or hadn't been run for. Of the 8 in hosts other than Ge it missed 1, and was off by 19%, against that guess's 23%."}, "notes": ["Charges from +1 to −1 were calculated, in a supercell of 50 atoms whose images lie 10.8 Å apart. There, at one mean-value k-point, away from Γ, VASP relaxed twelve defect structures with PBEsol, and then, with r²SCAN+rVV10, the best at each charge that the defect held. A relaxation stops, often at its first step in the second functional, once it is predicted to gain under 4 meV more in the first or 8 meV in the second, and that gain is counted. One that runs out of steps may have up to 50 meV left. The size correction (after Kumagai and Oba) uses a static permittivity of 39 to 104 by axis.", "Only the nearest neighbours are listed, so longer bonds may be left out.", "A shallow level's depth isn't the hybrid's own, since the model takes its mass and permittivity from the study in r²SCAN.", "The remaining notes are on the crystal's structure and ground state.", "A real form can lie above another if it is made at high pressure or temperature. DFT can also misrank two forms, as r²SCAN puts rutile above anatase, and hcp Co above bcc.", "Without spin–orbit coupling, a narrow gap in r²SCAN+rVV10 of a compound of Sb, Te, Hg or Tl can be too wide as well as too narrow."], "caution": "Some of these results are doubtful; see the notes after them.", "values": {"host_band_gap_eV": 0.56, "stable_charges": [1, 0], "further_charges_may_be_stable": true, "transition_levels": [{"charges": "+1/0", "above_valence_band_eV": 0.56, "below_conduction_band_eV": 0.0, "kind": "shallow donor"}]}, "structure": {"cell": {"a": 4.172, "c": 10.81}, "sites": [["Ge", "3a", 0, 0, 0], ["Te", "3a", 0, 0, 0.4677]], "relaxed_in": "r²SCAN+rVV10", "starting_structure": "a calculated one from the Materials Project"}, "ground_state": {"method": "r²SCAN+rVV10", "program": "our DFT code", "energy_above_hull_meV_per_atom": 24, "magnetic_order": "none"}, "notes_on_the_results": {"notes": ["VASP then relaxed the perfect cell and three of the defect's structures in DD-RSH-CAM, on the same lattice but without dispersion forces. The perfect cell's atoms moved by up to 0.01 Å, which gained 0.01 eV, and the defect's structures were given the same moves beforehand. The valence-band top is the perfect cell's highest level, moved by r²SCAN's step from its k-point to the true top, and the gap of 0.6 eV is DD-RSH-CAM's by our DFT code. These values leave out spin–orbit coupling, which narrows the ground state's gap by 0.08 eV. DD-RSH-CAM's share of exact exchange falls from 100% at short range to 3% at long range, which is the inverse of the crystal's electronic permittivity, and is half way between at 0.4 Å.", "With r²SCAN+rVV10, VASP also relaxed the states that are stable or nearly so in a larger supercell, of 100 atoms whose images lie 14.0 Å apart, and corrected them likewise. That changed their energies by −0.20 eV at +1. DD-RSH-CAM wasn't run in that cell, and its energies at those charges are given the same changes.", "As the Fermi level rises through the gap, the defect's charge goes from +1 to 0. (+1/0) is shallow: no deeper state of its electron was found, and a hydrogen-like model with a calculated band mass of 0.19 free-electron masses binds it by under 0.01 eV. No negative state was found to be stable in the gap (though the crossing (+1/−1) lies only 0.36 eV inside the conduction band).", "Counting from the valence-band top, the study from r²SCAN+rVV10's energies, in HSE06's gap of 0.7 eV, has (+1/0) shallow, under 0.01 eV from the conduction-band bottom by a hydrogen-like model.", "At a charge of +1, it has 6 Te at 2.94 to 2.99 Å, where Ge had 6 Te at 2.81 to 3.24 Å, and lies 0.4 Å off the site.", "In DD-RSH-CAM some of the charge is in a band at a charge of 0, so that state is left out.", "The defect's own relaxation in DD-RSH-CAM gained 0.01 eV at +1 and 0.02 eV at −1.", "Where Sc has a partly filled d or f shell, its levels are less sure, since its starting structures and spins come from semilocal functionals, and a hybrid too can misplace such a shell. At a charge of −1 the extra electrons spread widely from each of the search's usual starting structures that settled in PBEsol, whose conduction band lies too low. So four distorted starting structures were relaxed again at a k-point where that band lies 0.08 eV higher. None gave a settled structure with those electrons localised in the gap. A DX centre isn't ruled out.", "These further numbers aren't settled. A state at a charge of 0 isn't counted, since some of the charge is in a band. If it is counted, then by DD-RSH-CAM's own states, at +1, 0 and −1, (+1/0) lies 0.48 eV inside the conduction band. The energy of so spread an electron depends on the cell. At its one k-point, the perfect crystal's lowest empty level lies 0.41 eV above the conduction-band bottom, and the electron gains up to 0.05 eV by exchange with itself.", "The functionals r²SCAN+rVV10, HSE06 and DD-RSH-CAM agree that this defect can turn positive (a donor level), and that it is stable at a charge of +1 and 0. A level counts here however deep it is, and needn't dope the crystal. Further charges may be stable in each. The one level that can be compared is (+1/0): r²SCAN+rVV10, HSE06 and DD-RSH-CAM make it shallow by the same hydrogen-like model, and differ by 1% of the gap. These results aren't independent: each hybrid starts from r²SCAN+rVV10's structures and spins and tries no other charge, and r²SCAN+rVV10 takes HSE06's band edges.", "Across a series of dopants on Ge's site in this crystal, r²SCAN+rVV10 and HSE06 agree on the trend of the levels that both give as values. Among 13 dopants, 33 pairs of those levels have the same charges and lie at least 5% of the gap apart in some functional, and both put 33 of these pairs in the same order. That leaves out any level that one of them doesn't settle, on which they may agree less. On whether a dopant can turn positive, negative, both or neither anywhere in the gap, they agree for 17 of the 21 whose stable charges both give. DD-RSH-CAM has too few of those levels to be compared.", "The remaining notes are on the crystal's structure and ground state.", "The crystal lies 24 meV per atom above another structure of this formula, one from Alexandria in space group R-3m, whose strongest bonds, judged by their lengths, form layers."]}, "run_times": {"this_property": ["Our DFT code, r²SCAN DFPT permittivity and Born charges with their ground state (2 atoms, 9×9×9 k-mesh, 18×18×18 k-mesh for the density and further k-points of its own for the field's response): 2.1 min on 4 vCPUs (Intel Xeon 6975P-C).", "Our DFT code, RPA@r²SCAN dielectric matrix at one q-point with its ground state (2 atoms, 2×2×2 k-mesh, 488 empty bands, 150 eV screening cutoff): 3 s on 4 vCPUs (AMD EPYC).", "Our DFT code, DD-RSH-CAM single point (2 atoms, 7×7×7 k-mesh): 14 s on 16 vCPUs (AMD EPYC).", "Our DFT code, DD-RSH-CAM's screened stand-in single point with band energies (2 atoms, 7×7×7 k-mesh, bands at 8 k-points): 44 s on 16 vCPUs (AMD EPYC).", "Our DFT code, r²SCAN single point, 2 runs (2 atoms): 4 s (9×9×9 k-mesh) and 7 s (196 k-points) on 4 vCPUs (Intel Xeon).", "Our DFT code, r²SCAN single point with band energies, 4 runs (2 atoms): from 4 s (432 k-points, bands at 45 k-points) to 12 s (432 k-points, bands at 249 k-points) on 4 vCPUs, summing to 24 s.", "Our DFT code, HSE06 single point with band energies (2 atoms, 7×7×7 k-mesh, bands at 8 k-points): 24 s on 16 vCPUs (AMD EPYC).", "Our DFT code, r²SCAN DFPT Γ-point phonons, permittivity and Born charges with their ground state (2 atoms, 9×9×9 k-mesh, 18×18×18 k-mesh for the density and further k-points of its own for the field's response): 2.0 min on 4 vCPUs (AMD EPYC).", "pydefect, finite-size charge corrections, 15 runs: 2 to 3 s each on 4 vCPUs (AMD EPYC), summing to 32 s.", "Its runs, timed or not, include those on the perfect crystal, and the semilocal search for the defect's structures."]}}